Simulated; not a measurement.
{"formula": "Sr4Fe4O11", "space_group": "Cmmm", "property": "band gap", "method": {"name": "HSE06, without phonons or spin–orbit coupling", "program": "dft", "known_error": "In our tests on 44 magnetic insulators of 3d metals, HSE06 missed the measured gap, mostly an edge of absorption, by 0.7 eV on average, and was usually too wide."}, "notes": ["Whether the gap is direct is judged in the zone of the magnetic cell, which is twice as large as the crystal's primitive cell and folds its bands.", "The remaining notes are on the crystal's structure and ground state.", "r²SCAN+U can choose the wrong magnetic order, or give one to a crystal that really has none."], "structure": {"cell": {"a": 7.689, "b": 10.996, "c": 5.48}, "sites": [["Sr", "2a", 0, 0, 0], ["Sr", "2b", 0.5, 0, 0], ["Sr", "4j", 0, 0.2589, 0.5], ["Fe", "4e", 0.25, 0.25, 0], ["Fe", "4h", 0.2529, 0, 0.5], ["O", "2c", 0.5, 0, 0.5], ["O", "4i", 0, 0.271, 0], ["O", "16r", 0.2237, 0.1196, 0.2628]], "relaxed_in": "r²SCAN+U (U = 2.5 eV on Fe)", "starting_structure": "a measured one from the Crystallography Open Database"}, "values": {"band_gap_eV": 1.64, "gap_type": "indirect", "least_direct_gap_eV": 1.87, "sizes_of_the_largest_moments_within_atomic_spheres_μB": {"Fe": 3.9, "O": 0.13}}, "measured": ["Measured: ordered moment 3.55 μB (orthorhombic oxygen-vacancy-ordered perovskite, powder, for Fe, neutron diffraction).", "Measured: ordered moment 3.55 μB (for Fe, the largest, as the other Fe site stays paramagnetic)."], "ground_state": {"method": "r²SCAN+U", "program": "dft", "energy_above_hull_meV_per_atom": 0, "band_gap_eV": 0.82, "magnetic_order": "antiferromagnetic"}, "run_times": {"this_property": ["HSE06 single point with band energies (38 atoms, 16 k-points, bands at 2 k-points, spin-polarised): 11 min on 16 vCPUs (Intel Xeon)."]}}